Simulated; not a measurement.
{"formula": "Nb3Al", "space_group": "Pm-3n", "property": "relaxed structure and ground state", "method": {"name": "PBE", "program": "dft", "in_general": "The crystal is relaxed with density functional theory in a plane-wave PAW code, using PBE, a GGA functional, with spin. DFT starts from a learned potential's guess (PET-MAD or PET-OMat) where that lies near the starting structure, and from the starting structure too where the guess goes far. A few collinear magnetic orders are tried wherever a moment survives, and the relaxation keeps the starting symmetry unless such an order lowers it. All this is at 0 K, for perfectly ordered crystals, without zero-point energy, spin–orbit coupling, a Hubbard U or long-range dispersion forces."}, "structure": {"cell": {"a": 5.197}, "sites": [["Nb", "6c", 0.25, 0, 0.5], ["Al", "2a", 0, 0, 0]], "relaxed_in": "PBE", "starting_structure": "a calculated one from the Materials Project", "before_relaxation": {"space_group": "Pm-3n", "cell": {"a": 5.207}, "sites": [["Nb", "6c", 0.25, 0, 0.5], ["Al", "2a", 0, 0, 0]]}}, "values": {"volume_Å3_per_atom": 17.55, "density_g_per_cm3": 7.23, "formation_energy_eV_per_atom": -0.184, "band_gap_eV": 0.0, "magnetic_order": "none"}, "notes_on_the_results": {"notes": ["Relaxed Nb₃Al: space group Pm-3n, 8 atoms in the primitive cell, 17.55 Å³ per atom, 7.23 g/cm³", "Neighbours: Nb has 10 Nb (2 at 2.60 and 8 at 3.18 Å) and 4 Al at 2.91 Å. Al has 12 Nb at 2.91 Å [icosahedron].", "Formation energy: −0.184 eV per atom, from bcc Nb (space group Im-3m) and fcc Al (space group Fm-3m).", "Magnetism: no moments. No lower state came from starting with parallel or opposed spins.", "Band gap (PBE): none, so it is a metal. The density of states at the Fermi level, averaged over about 0.1 eV, is 1.75 per eV per atom."]}, "run_times": {"this_calculation": ["PBE single point, 11 runs: from 5 s (8 atoms, 54 k-points, spin-polarised) to 27 s (16 atoms, 128 k-points, spin-polarised, light settings) on 4 vCPUs, summing to 2.3 min.", "PBE relaxation (8 atoms, 7×7×7 k-mesh, 4 steps): 9 s on 4 vCPUs (Intel Xeon).", "PBE single point with band energies, 2 runs (8 atoms, 500 k-points, bands at 78 k-points): 9 s each on 4 vCPUs (Intel Xeon).", "Together these used 11 vCPU-minutes."]}}